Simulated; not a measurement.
{"formula": "ZrPtZn", "space_group": "Cmcm", "property": "optical response and colour of a metal", "method": {"name": "r²SCAN", "program": "dft", "known_error": "In our tests on 21 metals, its reflectance near 633 nm missed the measured one by 4 percentage points in the median, but by 19 to 28 in copper, TiN and AuAl₂, and in an earlier test by 38 in VN."}, "notes": ["The spectrum is that of independent particles, without local fields or spin–orbit coupling. The free electrons' damping isn't calculated, but taken as 0.1 eV. The transitions between bands are smeared by 0.1 eV, and their lifetimes, which would smooth peaks and dips, are left out.", "A reflectance is a flat surface's at normal incidence, and the colour is that of its mirror reflection in daylight. They and ε are means over polarisations. The film is free-standing and has that mean ε, and the sunlight is AM1.5G. The sphere is far smaller than the wavelength, and a value for a range is a mean over photon energy.", "The lowest plasmon is taken as the first energy at which ε₁ rises through zero with an ε₂ under 2, or under 5 if that zero is sharp. The strongest peak of energy loss can lie far higher. Over 8 eV ε₁ often grazes zero, so the plasmon can be many eV wide, and another zero could have counted. Its energy hasn't been tested against measurement."], "values": {"unscreened_plasma_energy_of_free_electrons_eV": 4.36, "least_unscreened_plasma_energy_over_polarisations_eV": 4.15, "polarisation_of_plasmon_and_onset": "along a", "lowest_plasmon_eV": 14.52, "interband_onset_eV": null, "reflectance_percent": {"450 nm": 45, "550 nm": 49, "633 nm": 54, "650 nm": 54}, "permittivity_at_633_nm": {"ε1": -1.2, "ε2": 19}, "interband_ε2": {"0.5 eV": 42, "0.75 eV": 34, "1 eV": 30, "1.25 eV": 26, "1.5 eV": 23, "2 eV": 18, "3 eV": 14, "5 eV": 11}, "plasmonic_quality_−ε1/ε2_at_633_nm": 0.06, "colour_CIELAB": {"L*": 76, "a*": 3, "b*": 5, "C*": 6}, "sunlight_absorbed_by_an_opaque_piece_percent": 44, "daylight_through_a_10_nm_film_percent": 29, "width_of_hyperbolic_range_eV": 0.0, "absorption_of_a_small_sphere_in_water_um2_per_um3": {"400 to 700 nm": 16, "700 to 1350 nm": 6.0}, "mean_interband_ε2_from_800_to_2500_nm": 30}, "structure": {"cell": {"a": 4.325, "b": 9.116, "c": 5.29}, "sites": [["Zr", "4c", 0, 0.2972, 0.25], ["Pt", "4c", 0, 0.6083, 0.25], ["Zn", "4a", 0, 0, 0]], "relaxed_in": "r²SCAN", "starting_structure": "a calculated one, made by putting other elements into a structure from the Materials Project or the Crystallography Open Database and relaxing it with the learned potential PET-OMat"}, "ground_state": {"method": "r²SCAN", "program": "dft", "energy_above_hull_meV_per_atom": 0, "magnetic_order": "none"}, "notes_on_the_results": {"notes": ["The free electrons' plasma energy is 4.36 eV (4.7 along a, 4.2 along b and 4.2 along c). The plasmon is given for light polarised along a, where the crystal conducts best. That polarisation's ε₁ first rises through zero at 1.38 eV, but with an ε₂ of 15 that is too damped to count as a plasmon. The lowest zero that is sharp, or has little loss, is the plasmon at 14.52 eV.", "For light polarised along a, the ε₂ of the transitions between bands is already over 1 at 0.3 eV, the lowest energy that is looked at, so no onset is given. A clear window, in which it stays under 1 just above the plasmon, is looked for only where the plasmon lies under 5 eV.", "At 633 nm, by axis, ε is 3.2 + 16i along a, −5.0 + 22i along b and −1.7 + 19i along c. Depending on the polarisation, it reflects 47% along a, 60% along b and 55% along c, a contrast of 13 points.", "The absorption of a small sphere of it in water has no strong, clear peak between 0.5 and 5 eV, but rises to 45 μm² per μm³ by 5 eV. The sphere's plasmon needs ε₁ near −3.5 and a small ε₂.", "From 1.38 eV to 2.45 eV, ε₁ is negative for one polarisation and positive for another, and that is the widest of several such stretches. But to count as hyperbolic it has to be larger in size than ε₂ in both, and no such range is 0.05 eV wide. Within that stretch it comes nearest at 2.24 eV, where ε is 3.5 + 14i along a, −3.8 + 15i along b and −1.3 + 14i along c."]}, "run_times": {"this_property": ["r²SCAN single point with independent-particle optics (6 atoms, 560 k-points, 280-point k-mesh for the optics, 95 bands, k·p interpolation between the k-points): 71 s on 4 vCPUs (AMD EPYC)."]}}